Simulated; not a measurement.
{"formula": "Sc2CoRu", "space_group": "P4/mmm", "property": "magnetic moments under pressure", "method": {"name": "r²SCAN, from cells of slightly less and more volume with the shape and atoms relaxed, at 0 K", "program": "dft", "known_error": "In our tests of r²SCAN on three strongly magnetic metals, the net moment's fall with pressure was within 12% of the measured one in two of them, but three times too small in YFe₂, and in 29 crystals whose d ln m/d ln V was 1 or more, another meta-GGA found no magnetic order in half, and typically differed by a factor of two in the rest."}, "notes": ["The remaining notes are on the crystal's structure and ground state.", "r²SCAN puts the magnetic metals Cr, Fe and Co too low in energy beside many of their compounds, so one that has been made can seem unstable, most of all where that element is among its competing phases.", "r²SCAN can give a metal moments that are too large, or that the real one lacks, and can choose the wrong order."], "structure": {"cell": {"a": 3.192, "c": 6.274}, "sites": [["Sc", "2g", 0, 0, 0.2492], ["Co", "1c", 0.5, 0.5, 0], ["Ru", "1d", 0.5, 0.5, 0.5]], "relaxed_in": "r²SCAN", "starting_structure": "a calculated one from the Open Quantum Materials Database"}, "values": {"log_moment_slope_with_log_volume": 2.1, "hydrostatic_bulk_modulus_GPa": 118}, "ground_state": {"method": "r²SCAN", "program": "dft", "energy_above_hull_meV_per_atom": 14, "magnetic_order": "antiferromagnetic"}, "notes_on_the_results": {"notes": ["With 2% less and more volume (steps of 0.02 in ln V), and the shape and atoms relaxed, in the same magnetic order, the pressure changes by +2.45 and −2.26 GPa, which is a bulk modulus of 118 GPa. Each 1% of volume changes a by 0.34% and c by 0.33%.", "The integral of the spin density's size, which is 0.56 μB per atom, changes by −4.35% when squeezed and by +4.05% when stretched, so d ln m/d ln V is 2.10."]}, "run_times": {"this_property": ["r²SCAN relaxation in a fixed cell, 5 runs (8 atoms, 676 k-points, spin-polarised): from 13 s to 35 s (both of those: 3 steps) on 16 vCPUs, summing to 1.9 min."]}}